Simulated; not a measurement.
{"material": "amorphous Al₄₆Hf₂₇Ti₂₇ oxide", "family": "amorphous high-κ oxides", "design": {"base": "Al", "second": "Hf", "second_percent": 27, "third": "Ti", "third_percent": 27, "fourth": null, "fourth_percent": 0, "nitrogen": 0}, "nominal_atomic_percent": {"Al": 16.61, "Hf": 9.75, "O": 63.9, "Ti": 9.75}, "method": "One cell of this glass, which learned potentials quenched from the melt and DFT then relaxed. One cell's values scatter about the glass's. Springs kept the hot anions from pairing. So fast a quench leaves more disorder than a real glass has, and the composition may really crystallise or unmix. VASP then calculated the cells in r²SCAN+rVV10 at one k-point, without spin. A cell counts as relaxed if no force is over 0.15 eV/Å. A learned potential proposes how the ions follow a strain or a field, and directions in which it slides are pinned. That can leave one cell's modulus a fifth too high. The moduli are Voigt's averages, an upper bound. Neighbours are counted within 1.32 times the cation's usual distance to its three nearest anions, and their means are over the cations. The mean bond length averages each kind of bond's median. The formation energy is from the elements' crystals and molecules, whose runs had their own cutoff and k-meshes, with no correction. The electrons' responses are plain r²SCAN's. The spectrum is of independent electrons on a finer mesh, with the empty bands raised by HSE06's shift. Tauc's line is fitted where α is 30,000 to 200,000 per cm, and no gap is given where it ends well below the cells' lowest transitions. The index is at 633 nm, from ε∞ in a finite field, with that spectrum's dispersion.", "check_against_measurements": {"summary": "Against measurements on dense films and bulk glasses of oxides and oxynitrides, this method's mean error, and its root-mean-square error in a change, were: density 1% low and 5% (45 cases); Young's modulus 18% low and 21% (29 cases); index 1% high and 3% (34 cases); dielectric constant κ 3% low and 37% (76 cases); Tauc gap 13% low and 23% (31 cases, and 1 with no value). Over amorphous materials of all sorts, they were 1% high and 2% for 50 bond lengths, and 1% high and 13% for 53 coordination numbers. No formation energy or thermal conductivity was compared.", "properties": {"density": {"bar": "met", "least_change_taken_as_resolved": "12%"}, "Young's modulus": {"bar": "missed, with an error in a change of 21% (23% among films), against a bar of 11% and 64% for predicting no change", "least_change_taken_as_resolved": "26%"}, "refractive index": {"bar": "missed, with an error in a change of 4.1% among films, against a bar of 3.5% and 19% for predicting no change", "least_change_taken_as_resolved": "7%"}, "dielectric constant κ": {"bar": "missed, with an error in a change of 37% (45% among films), against a bar of 15% and 90% for predicting no change", "least_change_taken_as_resolved": "57%"}, "Tauc gap": {"bar": "missed, with an error in a change of 23%, against a bar of 9% and 39% for predicting no change", "least_change_taken_as_resolved": "26%"}, "mean bond length": {"bar": "missed, with an error in a change of 2.7% among films, against a bar of 2% and 22% for predicting no change", "least_change_taken_as_resolved": "4%"}, "mean coordination number": {"bar": "missed, with an error in a change of 13% (15% among films), against a bar of 10% and 69% for predicting no change", "least_change_taken_as_resolved": "17%"}}}, "atoms_in_the_cell": {"Al": 16, "Hf": 10, "O": 64, "Ti": 10}, "density_g_per_cm3": 5.543, "youngs_modulus_gpa": 139.531, "mean_coordination": 5.5, "mean_bond_length_angstrom": 1.942, "formation_energy_ev_per_atom": -3.398, "bulk_modulus_gpa": 119.755, "shear_modulus_gpa": 53.427, "failures": [], "structure_from_the_learned_potential": {"cubic_cell_side_angstrom": 10.396, "positions_angstrom": {"Al": [[0.747, 4.807, 9.236], [6.754, 6.455, 5.335], [0.978, 7.199, 3.247], [1.755, 9.227, 4.868], [3.485, 9.84, 2.696], [7.381, 8.224, 9.135], [6.247, 9.241, 4.327], [10.232, 0.687, 6.807], [9.253, 8.287, 5.734], [8.924, 4.889, 3.809], [5.66, 8.078, 1.196], [5.134, 1.277, 4.949], [4.539, 4.842, 7.266], [3.613, 3.607, 9.525], [7.093, 3.61, 6.117], [8.726, 2.791, 8.467]], "Hf": [[8.335, 7.642, 2.623], [2.675, 1.621, 7.226], [3.562, 6.84, 4.904], [1.547, 1.791, 4.226], [4.663, 8.825, 7.237], [6.769, 5.237, 10.201], [5.181, 2.345, 1.866], [3.874, 0.097, 10.219], [7.57, 0.459, 0.352], [7.31, 0.506, 6.932]], "O": [[10.358, 7.585, 7.101], [5.273, 2.561, 3.747], [7.943, 8.524, 4.518], [5.999, 5.02, 6.175], [7.222, 1.697, 1.948], [2.801, 1.95, 9.605], [0.31, 4.792, 0.682], [4.85, 10.245, 3.728], [8.201, 4.213, 7.449], [6.598, 9.093, 0.086], [2.69, 8.192, 3.543], [3.583, 3.328, 7.698], [4.783, 6.599, 0.506], [3.893, 0.228, 7.982], [1.453, 10.268, 0.433], [4.693, 5.99, 3.478], [3.383, 1.518, 5.32], [2.445, 5.892, 2.003], [1.184, 0.293, 5.753], [0.005, 3.123, 9.161], [0.922, 5.035, 7.394], [6.323, 8.333, 2.77], [4.15, 8.588, 9.236], [10.011, 1.22, 3.467], [5.553, 1.155, 0.076], [6.146, 2.176, 6.409], [9.767, 5.996, 9.025], [1.816, 10.372, 3.286], [1.622, 3.705, 3.58], [4.105, 6.622, 7.701], [1.737, 7.556, 9.48], [7.752, 1.259, 8.859], [6.929, 6.605, 8.829], [5.848, 4.305, 1.463], [9.094, 3.64, 2.484], [0.911, 0.821, 8.202], [9.906, 4.974, 5.361], [7.528, 5.979, 3.844], [0.312, 8.375, 1.993], [8.996, 1.912, 6.864], [1.235, 2.772, 5.995], [9.562, 1.23, 0.465], [6.646, 9.177, 7.864], [3.603, 1.041, 1.724], [3.325, 5.033, 5.875], [5.484, 7.701, 5.43], [8.642, 9.709, 1.862], [9.854, 6.233, 2.982], [8.199, 6.833, 6.329], [7.39, 6.759, 1.068], [3.525, 3.693, 1.16], [9.044, 9.816, 6.605], [7.995, 3.408, 4.616], [4.124, 9.031, 1.272], [5.153, 4.479, 9.102], [2.503, 5.01, 9.562], [7.34, 0.692, 4.564], [1.051, 2.511, 1.211], [1.65, 6.185, 4.582], [2.994, 8.572, 6.029], [5.609, 10.166, 5.953], [8.113, 3.673, 10.082], [0.238, 8.367, 4.585], [9.043, 8.775, 9.433]], "Ti": [[9.424, 5.637, 7.037], [9.589, 3.267, 0.828], [0.086, 10.132, 1.939], [3.409, 6.885, 9.394], [4.333, 5.402, 1.88], [0.984, 1.403, 10.019], [1.474, 4.648, 5.669], [1.744, 4.215, 1.797], [0.009, 7.725, 8.877], [8.231, 1.87, 3.561]]}}, "structure_relaxed_by_dft": {"cubic_cell_side_angstrom": 10.367, "positions_angstrom": {"Al": [[0.733, 4.804, 9.208], [6.74, 6.465, 5.334], [1.061, 7.097, 3.158], [1.743, 9.171, 4.839], [3.502, 9.806, 2.708], [7.374, 8.199, 9.091], [6.229, 9.236, 4.32], [10.207, 0.703, 6.76], [9.25, 8.271, 5.699], [8.901, 4.873, 3.792], [5.657, 8.041, 1.187], [5.126, 1.31, 4.947], [4.518, 4.804, 7.236], [3.582, 3.599, 9.507], [7.058, 3.612, 6.09], [8.681, 2.794, 8.438]], "Hf": [[8.302, 7.615, 2.644], [2.658, 1.604, 7.198], [3.555, 6.805, 4.979], [1.539, 1.773, 4.203], [4.647, 8.817, 7.219], [6.721, 5.233, 10.188], [5.165, 2.33, 1.881], [3.843, 0.092, 10.205], [7.551, 0.45, 0.354], [7.291, 0.507, 6.913]], "O": [[0.013, 7.564, 7.031], [5.266, 2.605, 3.759], [7.909, 8.499, 4.519], [5.975, 5.026, 6.154], [7.204, 1.662, 1.966], [2.773, 1.955, 9.594], [0.287, 4.778, 0.671], [4.875, 10.272, 3.699], [8.164, 4.217, 7.422], [6.593, 9.058, 0.077], [2.746, 8.159, 3.57], [3.565, 3.303, 7.685], [4.761, 6.569, 0.52], [3.864, 0.219, 7.998], [1.478, 10.239, 0.409], [4.66, 5.976, 3.504], [3.372, 1.51, 5.303], [2.369, 5.914, 2.044], [1.184, 0.271, 5.721], [10.359, 3.117, 9.133], [0.91, 5.006, 7.371], [6.301, 8.316, 2.768], [4.173, 8.535, 9.219], [9.989, 1.226, 3.475], [5.535, 1.144, 0.094], [6.113, 2.189, 6.406], [9.747, 6.015, 8.985], [1.818, 10.319, 3.267], [1.61, 3.703, 3.596], [4.062, 6.602, 7.6], [1.763, 7.549, 9.416], [7.709, 1.271, 8.843], [6.876, 6.591, 8.804], [5.799, 4.291, 1.465], [9.079, 3.626, 2.487], [0.901, 0.809, 8.169], [9.871, 4.96, 5.336], [7.506, 5.961, 3.85], [0.474, 8.303, 1.901], [8.961, 1.915, 6.847], [1.199, 2.728, 5.98], [9.528, 1.237, 0.452], [6.631, 9.155, 7.833], [3.57, 1.048, 1.738], [3.311, 4.948, 5.84], [5.47, 7.708, 5.423], [8.68, 9.622, 1.843], [9.836, 6.208, 2.949], [8.18, 6.836, 6.336], [7.343, 6.743, 1.079], [3.481, 3.694, 1.186], [9.03, 9.792, 6.576], [7.971, 3.403, 4.605], [4.124, 9.002, 1.274], [5.102, 4.502, 9.078], [2.481, 5.003, 9.542], [7.327, 0.687, 4.576], [1.04, 2.51, 1.216], [1.645, 6.183, 4.609], [2.963, 8.564, 6.042], [5.57, 10.164, 5.945], [8.068, 3.668, 10.051], [0.218, 8.344, 4.49], [9.034, 8.764, 9.37]], "Ti": [[9.397, 5.623, 7.012], [9.541, 3.25, 0.823], [0.16, 10.018, 1.929], [3.419, 6.853, 9.335], [4.291, 5.399, 1.912], [0.962, 1.404, 9.974], [1.459, 4.615, 5.64], [1.708, 4.195, 1.804], [0.041, 7.732, 8.809], [8.22, 1.863, 3.564]]}}, "run_times": ["melt and quench on the learned potential PET-MAD-S 1.6 (with VASP's single points, to correct its pressure), 6 runs (97 to 102 atoms): 2,945 to 9,471 s each on 4 vCPUs (AMD EPYC, Intel Xeon).", "r²SCAN+rVV10 relaxation in VASP, 6 runs (97 to 102 atoms): 522 to 3,463 s each on 16 vCPUs (AMD EPYC, Intel Xeon).", "r²SCAN response to a field in VASP, 4 runs (97 to 102 atoms): 1,042 to 2,124 s each on 16 vCPUs (AMD EPYC, Intel Xeon).", "r²SCAN+rVV10 force constants in VASP, 4 runs (97 to 102 atoms): 422 to 1,188 s each on 16 vCPUs (AMD EPYC, Intel Xeon).", "r²SCAN+rVV10 elastic constants in VASP, 6 runs (97 to 102 atoms): 854 to 2,165 s each on 16 vCPUs (AMD EPYC, Intel Xeon).", "HSE06 levels in VASP, 4 runs (97 to 102 atoms): 171 to 273 s each on 16 vCPUs (AMD EPYC, Intel Xeon).", "r²SCAN optical spectrum in VASP, 4 runs (97 to 102 atoms): 605 to 858 s each on 16 vCPUs (AMD EPYC)."]}